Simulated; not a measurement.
{"title": "Infrared bands before and after a step. Ge₂H₆(g) → Ge₂H₅* + H*, at the two atoms of one dimer (bare Si and bare Si) on otherwise H-covered Si(001)-2×1", "sort": "dissociative adsorption", "process": "epitaxy on Si from the vapour, or its doping, pretreatment or contamination", "equation": "Ge₂H₆(g) → Ge₂H₅* + H*", "surface": "H-covered Si(001)-2×1: rows of dimers, eight to a cell. Each dangling bond bears H, except at the reacting site. The site is the two atoms of one dimer (Si and Si), which are bare. What it costs to uncover a site isn't counted. In the equation, * marks a group on the surface.", "molecules": ["digermane"], "series": [{"series": "dissociative adsorption, as the reaction changes (crystal: Si; face: (001)-2×1; cover of the other sites: H; at the two atoms of one dimer (bare Si and bare Si))", "what_changes": "the reaction", "here": "Ge₂H₆(g) → Ge₂H₅* + H*"}, {"series": "dissociative adsorption, as the cover of the other sites changes (reaction: Ge₂H₆(g) → Ge₂H₅* + H*; crystal: Si; face: (001)-2×1; at the two atoms of one dimer (bare Si and bare Si))", "what_changes": "the cover of the other sites", "here": "H"}, {"series": "dissociative adsorption, as the crystal changes (reaction: Ge₂H₆(g) → Ge₂H₅* + H*; face: (001)-2×1; cover of the other sites: H; site: the two atoms of one dimer)", "what_changes": "the crystal", "here": "Si, at the two atoms of one dimer (bare Si and bare Si)"}, {"series": "dissociative adsorption, as the face changes (reaction: Ge₂H₆(g) → Ge₂H₅* + H*; crystal: Si; cover of the other sites: H)", "what_changes": "the face", "here": "(001)-2×1, at the two atoms of one dimer (bare Si and bare Si)"}, {"series": "dissociative adsorption, as the site changes (reaction: Ge₂H₆(g) → Ge₂H₅* + H*; crystal: Si; face: (001)-2×1; cover of the other sites: H)", "what_changes": "the site", "here": "at the two atoms of one dimer (bare Si and bare Si)"}, {"series": "dissociative adsorption, as the site's atoms change (reaction: Ge₂H₆(g) → Ge₂H₅* + H*; crystal: Si; face: (001)-2×1; cover of the other sites: H; site: the two atoms of one dimer)", "what_changes": "the site's atoms", "here": "at the two atoms of one dimer (bare Si and bare Si)"}], "method": {"structures": "The slab has 7 atomic layers, and was built at the bulk's r²SCAN+rVV10 lattice constants. Its lowest two layers are held, as is the underside's ending of H. The top's reconstruction and cover were chosen, and weren't tested against others. A learned potential (or in a few steps a rule) proposed the step's product, and r²SCAN+rVV10 in our DFT code relaxed it and the surface before the step. Lower forms may exist. The periodic cell is 15.37 by 15.37 Å at 90°, with about 10 Å of vacuum along z. For this record each method relaxed all but the 64 held atoms again, in that same cell, by our quasi-Newton optimiser on VASP's forces, to 0.015 eV/Å unless a doubt says otherwise.", "dft": "Plane-wave PAW DFT in VASP 6.6.1, with a cutoff of 520 eV, the single k-point (0.25, 0.25), Gaussian smearing of 0.02 eV, a dipole correction, and no spin unless a note says so. A value is r²SCAN+rVV10's unless it names another method.", "vibrations": "Each method's force constants are from central differences of its forces, at ±0.03 Å, or ±0.015 Å for an H on C, N, O, F or another H. Only the atoms whose positions are listed move: the added and the reacting groups, some other groups whose bond to H the step stretches, shortens or turns, and some of the atoms that hold them. The others are held in place, and atoms that a translation of the slab relates share their constants.", "bands": "A band gathers nearby modes with one assignment, and gives their summed intensity and their mean wavenumber, weighted by the intensities of r²SCAN+rVV10's modes. Another method's modes, and those with every moving H replaced by D, are matched by overlap, and left out where that is poor. Modes under 300 cm⁻¹ aren't given, nor the slab's own, nor most that are dark because like groups move out of phase. A band's coupling is the kinetic energy that the held neighbours would have as free masses, as a share of its own. It's stated from 4%, where the band is less sure, and the band is left out from 8%, or from 30% for a ligand's own motion. Some that are given still lie among the slab's own phonons, and would mix with them.", "assignments": "Our code makes the assignments, by each bond's share of the potential energy and the bends' kinetic energies. Shares are rough for bends, and for bonds in a ring or a bridge, so a name with a share under half is unsure too. “On” lists a group's bonded neighbours, and a dash says nothing of a bond's order. Symmetric and antisymmetric compare a bridge's bonds to like atoms, and otherwise the like bonds of the atom that is named first. A force constant is the Cartesian one between the bond's two atoms, along the bond, and not a valence one.", "intensities": "An intensity is the usual double-harmonic one, per mole of cells, for only the named directions of the field. The normal one is from the slope of the whole cell's dipole, so it includes the slab's screening, and is that for a field in the vacuum. That slope is found from the forces in fields of ±0.1 V/Å. The in-plane one sums both directions, from PBEsol's Born charges by perturbation theory, with no dipole correction. These are rough on so few k-points, and what their sum misses zero by is taken off the slab's own heavy atoms. ", "anharmonicity": "“With anharmonicity” is an estimate for stretches of H, which takes each bond as a Morse oscillator whose exponent is from DFT's forces at ±0.06 Å, with one exponent for all of a carbon's H. It's rough for hydrogen-bonded groups."}, "known_errors": ["Against 31 measured bands of groups on semiconductors, r²SCAN+rVV10's wavenumbers (with anharmonicity for stretches of H, and otherwise harmonic) are a median 0.6% off, or 12 cm⁻¹, with 12 too high. 30 are within 6%, and the worst is 7% off. Of 23 differences of 20 cm⁻¹ or more between like bands, 23 have the right sign, and their median error is 30%. That passed our marks, which were a median of 2.5%, nine in ten within 6%, four signs in five, and differences to 50%.", "Intensities weren't checked on surfaces. In 21 measured bands of 8 small gases, r²SCAN+rVV10's are a median 18% off, and lie between 0.7 and 1.6 times the measured ones, which are themselves unsure by 10 to 20%.", "On 10 structures, letting one more shell of atoms move moved the bands above 1200 cm⁻¹ by a median of under 0.1% (at most 0.9%), and moved or split the lower ones by a median 0.7% (at most 7.4%). The former's intensities of over 10 km/mol changed by a median of under 1% (at most 87%).", "On 10 structures, a cutoff of 800 eV with finer grids (or on a metal a finer k-mesh and semicore shells) moved the bands above 1200 cm⁻¹ by a median 0.4% (at most 0.9%), and moved or split the lower ones by a median 0.2% (at most 2.1%). The former's intensities of over 10 km/mol changed by a median 3% (at most 25%).", "Wavenumbers are unscaled, and are for this one structure at rest, with its periodic images moving in phase. Overtones, Fermi resonances, line widths, temperature, other conformers and sites, and coupling to groups that are held are all left out."], "after_the_step": {"moving_atoms": "Ge₂Si₂H₆", "modes_given": "16 of 30", "bands": [{"assignment": "Si–H stretch of SiH on three Si", "at": "Si11", "modes": 1, "harmonic_per_cm": {"r²SCAN+rVV10": 2156, "rev-vdW-DF2": 2078, "PBEsol": 2092}, "with_anharmonicity_per_cm": 2076, "harmonic_with_D_per_cm": 1551, "bond_Å": {"r²SCAN+rVV10": 1.493, "rev-vdW-DF2": 1.506, "PBEsol": 1.507}, "force_constant_eV_per_Å2": 16.1}, {"assignment": "antisymmetric Ge–H stretch of GeH₃ on Ge", "at": "Ge159", "modes": 2, "harmonic_per_cm": {"r²SCAN+rVV10": 2149, "rev-vdW-DF2": 2073, "PBEsol": 2088}, "range_per_cm": [2144, 2153], "by_field_per_cm": {"normal": 2146, "in_plane": 2151}, "with_anharmonicity_per_cm": 2072, "harmonic_with_D_per_cm": 1532, "normal_intensity_km_per_mol": {"r²SCAN+rVV10": 72, "rev-vdW-DF2": 58, "PBEsol": 77}, "in_plane_intensity_km_per_mol": {"PBEsol": 190}, "bond_Å": {"r²SCAN+rVV10": 1.528, "rev-vdW-DF2": 1.54, "PBEsol": 1.536}, "force_constant_eV_per_Å2": 15.8}, {"assignment": "symmetric Ge–H stretch of GeH₃ on Ge", "at": "Ge159", "modes": 1, "harmonic_per_cm": {"r²SCAN+rVV10": 2126, "rev-vdW-DF2": 2045, "PBEsol": 2057}, "with_anharmonicity_per_cm": 2049, "harmonic_with_D_per_cm": 1507, "normal_intensity_km_per_mol": {"r²SCAN+rVV10": 7.5, "rev-vdW-DF2": 7.1, "PBEsol": 7.9}, "in_plane_intensity_km_per_mol": {"PBEsol": 25}, "bond_Å": {"r²SCAN+rVV10": 1.529, "rev-vdW-DF2": 1.541, "PBEsol": 1.537}, "force_constant_eV_per_Å2": 15.7}, {"assignment": "antisymmetric Ge–H stretch of GeH₂ on Ge and Si", "at": "Ge160", "modes": 1, "harmonic_per_cm": {"r²SCAN+rVV10": 2111, "rev-vdW-DF2": 2033, "PBEsol": 2059}, "with_anharmonicity_per_cm": 2032, "harmonic_with_D_per_cm": 1504, "normal_intensity_km_per_mol": {"r²SCAN+rVV10": 20, "rev-vdW-DF2": 19, "PBEsol": 4.9}, "in_plane_intensity_km_per_mol": {"PBEsol": 130}, "bond_Å": {"r²SCAN+rVV10": 1.534, "rev-vdW-DF2": 1.546, "PBEsol": 1.54}, "force_constant_eV_per_Å2": 15.4}, {"assignment": "symmetric Ge–H stretch of GeH₂ on Ge and Si", "at": "Ge160", "modes": 1, "harmonic_per_cm": {"r²SCAN+rVV10": 2088, "rev-vdW-DF2": 2005, "PBEsol": 2032}, "with_anharmonicity_per_cm": 2009, "harmonic_with_D_per_cm": 1484, "normal_intensity_km_per_mol": {"r²SCAN+rVV10": 2.8, "rev-vdW-DF2": 3.2, "PBEsol": 3.1}, "in_plane_intensity_km_per_mol": {"PBEsol": 130}, "bond_Å": {"r²SCAN+rVV10": 1.537, "rev-vdW-DF2": 1.55, "PBEsol": 1.543}, "force_constant_eV_per_Å2": 15.2}, {"assignment": "antisymmetric deformation of GeH₃ on Ge", "at": "Ge159", "modes": 2, "harmonic_per_cm": {"r²SCAN+rVV10": 880, "rev-vdW-DF2": 849, "PBEsol": 840}, "range_per_cm": [879, 883], "harmonic_with_D_per_cm": 625}, {"assignment": "scissor of GeH₂ on Ge and Si", "at": "Ge160", "modes": 1, "harmonic_per_cm": {"r²SCAN+rVV10": 858, "rev-vdW-DF2": 826, "PBEsol": 819}, "harmonic_with_D_per_cm": 611}, {"assignment": "umbrella of GeH₃ on Ge", "at": "Ge159", "modes": 1, "harmonic_per_cm": {"r²SCAN+rVV10": 787, "rev-vdW-DF2": 757, "PBEsol": 746}, "harmonic_with_D_per_cm": 564}, {"assignment": "twist of GeH₂ on Ge and Si", "at": "Ge160", "share_percent": 57, "mixed_with": "wag of GeH₂ on Ge and Si (27%)", "modes": 1, "harmonic_per_cm": {"r²SCAN+rVV10": 652, "rev-vdW-DF2": 623, "PBEsol": 614}, "harmonic_with_D_per_cm": 468}, {"assignment": "bend of SiH on three Si", "at": "Si11", "modes": 2, "harmonic_per_cm": {"r²SCAN+rVV10": 621, "rev-vdW-DF2": 594, "PBEsol": 587}, "harmonic_with_D_per_cm": 462}, {"assignment": "wag of GeH₂ on Ge and Si", "at": "Ge160", "share_percent": 50, "mixed_with": "twist of GeH₂ on Ge and Si (20%); bend of SiH on three Si (15%)", "modes": 1, "harmonic_per_cm": {"r²SCAN+rVV10": 616, "rev-vdW-DF2": 588, "PBEsol": 585}, "harmonic_with_D_per_cm": 447}, {"assignment": "rock of GeH₃ on Ge", "at": "Ge159", "share_percent": 67, "modes": 2, "harmonic_per_cm": {"r²SCAN+rVV10": 462, "rev-vdW-DF2": 441, "PBEsol": 437}, "range_per_cm": [460, 466], "harmonic_with_D_per_cm": 330}], "strongest_left_out_for_their_coupling": ["rock of GeH₂ on Ge and Si"], "agreement": "rev-vdW-DF2's wavenumbers lie a mean 4.0% below r²SCAN+rVV10's, and it agrees on the order of 19 of 19 pairs of bands 20 to 200 cm⁻¹ apart. PBEsol's wavenumbers lie a mean 4.2% below r²SCAN+rVV10's, and it agrees on the order of 19 of 19 pairs of bands 20 to 200 cm⁻¹ apart.", "positions_Å": "Si11 8.42 7.69 13.73; Si12 10.83 7.70 13.74; Ge159 13.06 6.00 16.61; Ge160 11.85 7.95 15.88; H161 7.89 7.70 15.13; H162 10.82 8.37 16.94; H163 12.86 9.10 15.76; H164 12.15 5.01 17.32; H165 13.67 5.32 15.39; H166 14.19 6.40 17.56"}, "difference_spectrum": {"about": "r²SCAN+rVV10's harmonic spectrum of the moving groups alone, after the step less before, for a field along the normal, with Gaussian lines 20 cm⁻¹ wide at half height. These are its largest peaks above 950 cm⁻¹ that come from the bands given, each as the km/mol of one line of the same height. A band that only shifts makes a loss beside a gain, though one of the two can be too low or too weak to be listed. Gases aren't included. Nor are any groups that were held, whose intensities can change by as much or more, as an adsorbate screens or turns them.", "peaks": [{"per_cm": 2148, "gain": 81, "mostly": "antisymmetric Ge–H stretch of GeH₃ on Ge"}, {"per_cm": 2112, "gain": 21, "mostly": "antisymmetric Ge–H stretch of GeH₂ on Ge and Si"}]}, "notes": ["No bands were calculated before the step, where the reacting site has only bare atoms."], "run_times": ["r²SCAN+rVV10 relaxation in VASP, after a rough warm-up in PBEsol (166 atoms): 2,271 s on 32 vCPUs (Intel Xeon).", "r²SCAN+rVV10 force constants and dipole derivatives by finite differences in VASP, after a rough warm-up in PBEsol, 3 runs (166 atoms): 11,876 to 20,793 s each on 32 vCPUs (AMD EPYC).", "r²SCAN+rVV10 forces in two fields along the normal in VASP, after a rough warm-up in PBEsol (166 atoms): 1,545 s on 32 vCPUs (AMD EPYC).", "rev-vdW-DF2 relaxation in VASP, after a rough warm-up in PBEsol (166 atoms): 1,671 s on 16 vCPUs (AMD EPYC).", "rev-vdW-DF2 force constants and dipole derivatives by finite differences in VASP, after a rough warm-up in PBEsol, 2 runs (166 atoms): 9,702 to 19,126 s each on 16 vCPUs (AMD EPYC).", "rev-vdW-DF2 forces in two fields along the normal in VASP, after a rough warm-up in PBEsol (166 atoms): 1,314 s on 16 vCPUs (AMD EPYC).", "PBEsol relaxation in VASP, after a rough warm-up in PBEsol (166 atoms): 829 s on 16 vCPUs (AMD EPYC).", "PBEsol force constants and dipole derivatives by finite differences in VASP, after a rough warm-up in PBEsol, 2 runs (166 atoms): 4,145 to 8,746 s each on 16 vCPUs (AMD EPYC, Intel Xeon).", "PBEsol Born charges by perturbation theory in VASP, after a rough warm-up in PBEsol (166 atoms): 3,906 s on 16 vCPUs (AMD EPYC).", "PBEsol forces in two fields along the normal in VASP, after a rough warm-up in PBEsol (166 atoms): 753 s on 16 vCPUs (Intel Xeon)."]}